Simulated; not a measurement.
{"formula": "MgScZr2N4", "space_group": "Imma", "property": "Bader charges", "method": {"name": "r²SCAN, with Bader's analysis of the density", "program": "our DFT code", "known_error": "In our tests on over 100 crystals, our DFT code's and VASP's mean charges of an element differed by 0.01 e in the median, and by about 0.3 e at most, in perchlorates, where our DFT code's match a calculation with all the electrons."}, "notes": ["A Bader charge is not an oxidation state: in a salt it's usually smaller, and in an alloy it also counts how the atoms share the space.", "Our own script averages the atoms' charges, and gives any maximum of the density on a bond between two like atoms of a non-metal or metalloid to those atoms.", "Electrons between the atoms, as in an electride, count as an atom's unless the density has a maximum there."], "structure": {"cell": {"a": 6.386, "b": 6.409, "c": 9.051}, "sites": [["Mg", "4a", 0, 0, 0], ["Sc", "4c", 0.25, 0.25, 0.25], ["Zr", "4b", 0, 0, 0.5], ["Zr", "4d", 0.25, 0.25, 0.75], ["N", "8h", 0, -0.001, 0.2515], ["N", "8i", 0.2451, 0.25, 0.5014]], "relaxed_in": "r²SCAN", "starting_structure": "a calculated one from the Alexandria database"}, "values": {"mean_charges_e": {"Mg": 1.72, "Sc": 1.83, "Zr": 2.18, "N": -1.98}, "mean_basin_volumes_Å3": {"Mg": 4.9, "Sc": 8.9, "Zr": 10.8, "N": 14.3}}, "ground_state": {"method": "r²SCAN", "program": "our DFT code", "energy_above_hull_meV_per_atom": 17, "magnetic_order": "none"}, "run_times": {"this_property": ["Our DFT code, r²SCAN single point with Bader charges (16 atoms, 8×8×8 k-mesh): 14 s on 16 vCPUs (AMD EPYC)."]}}